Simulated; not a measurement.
{"step": "Mo(EtCp)2* → Mo(EtCp)* + (EtCp)*", "abbreviations": {"EtCp": "ethylcyclopentadienyl, C7H9"}, "face": "Mo(110)", "about": "Part of a network of reactions for the thermal atomic layer deposition of Mo on itself. The slab was cut from the crystal at rev-vdW-DF2's lattice (a = 3.149 Å), and is 6.7 Å thick, with its lowest 50% of atoms held. In rev-vdW-DF2's tests of this slab with Cl, CO and an adatom, a finer k-mesh than the energies' moved an energy of adsorption by up to 0.03 eV (1.5%), a wider cell (where the site was the same) by 0.02 eV (0.8%), and more held layers by 0.02 eV (0.9%), where the percentages are of those energies' mean size. ", "method": "Plane-wave PAW DFT in our DFT code. rev-vdW-DF2 made the structures and vibrations, from starts that learned potentials proposed, and r²SCAN+rVV10, optB88-vdW and RPBE are single points on those structures. optB88-vdW is close kin to rev-vdW-DF2, so their agreement shows little, and RPBE has no dispersion, so it binds large fragments too weakly. A star marks what is adsorbed. Each fragment is alone in its cell on a clean face, where a film that grows is crowded and rough. Energies are electronic, with no zero-point energy unless they say so. The slab is Mo100, with its lowest 50 atoms held, in a cell of 1.75 nm² by 25 Å, with a dipole correction. Its k-mesh is 2×2 shifted for structures and 3×3 for energies, which are extrapolated from a Gaussian smearing of 0.2 eV. Each energy had a search for lower electronic states. rev-vdW-DF2's also tested for a magnet, and the other methods have spin only where it found one. Wavenumbers are with the slab held still, so by the reduced mass the stretch of a bond to one of its atoms is too low, by up to about half where that atom is much the lighter. Reactants and products are each at their lowest found, and apart, from runs that aren't among those timed here. Atoms count as bonded within 1.22 times the sum of their covalent radii plus 0.1 Å, and hollows of different stacking aren't told apart.", "search": "The learned potential PET-MAD began 32 scans, and refined the lowest, which it also tried at 24 other places. Another learned potential climbed from 32 copies of the lowest tops. DFT tried 3 of the lowest paths, and a lower one may exist. Moves between sites and conformers are taken to be faster than the step. One calculator jumped between all these structures, which is the likely cause of any warning on its trajectory's energy.", "known_errors": ["Against 15 barriers of small molecules on Ru, Rh, Ir and NiAl, derived from measurements (three are those of functionals that match molecular beams, one of them RPBE), the mean absolute error was 0.41 eV (46% of the mean size) in rev-vdW-DF2, 0.50 (55%) in r²SCAN+rVV10, 0.35 (39%) in optB88-vdW and 0.16 (18%) in RPBE. On average rev-vdW-DF2 put the 7 from the gas 0.56 eV (77%) too low, the 5 splittings on the surface 0.29 eV (31%) too low and the 3 recombinations 0.28 eV (22%) too high. In rev-vdW-DF2, 29 differences between them of over 0.2 eV (0.87 on average) were 58% off, and 86% had the right sign. So rev-vdW-DF2 missed our pass mark (0.2 eV and 25%, with differences under 50% off and 85% right in sign). RPBE met it. Trends between faces are barely tested. No measured case had a halogen, a precursor or a large ligand, or was on Mo or a silicide.", "In all 26 whole reactions that were checked against tabulated enthalpies (of metal halides, carbonyls and RuO₄), all four methods put the way from the gaseous precursor to the film too far uphill, by a mean 1.6 to 1.9 eV a molecule (47% to 57% of the mean size). Their spread doesn't show this error, and how it's shared among the steps is unknown.", "A random 162 steps were searched again on PET-MAD alone, about three times as hard and from another seed. In rev-vdW-DF2 its top was over 0.1 eV lower (about 14% of a typical barrier) in 24, and that much higher in 11. Only 10 of the lower ones were converged saddles that lead to the products, and those were at most 0.5 eV lower.", "As a test of the program alone, VASP made r²SCAN+rVV10 single points on the same structures for 1099 steps of smaller fragments without spin. Its barriers differed from our DFT code's by a mean 0.004 eV (0.6% of their mean size), and by at most 0.03."], "outcome": "The top is a saddle that was converged on DFT's forces, with a negative curvature along its mode. DFT relaxations from its two sides gave the structures before and after it. Those could stop at 0.05 eV/Å, so either may be a shelf and no true minimum.", "top_above_the_reactants_eV": {"rev-vdW-DF2": 0.48, "r²SCAN+rVV10": 0.55, "optB88-vdW": 0.37, "RPBE": 0.25, "range": "0.30 eV, 73% of their mean size (0.18 eV without RPBE)"}, "reaction_energy_eV": {"rev-vdW-DF2": 0.01, "r²SCAN+rVV10": 0.0, "optB88-vdW": 0.08, "RPBE": 0.15, "range": "0.15 eV, of values near zero (0.08 eV without RPBE)", "signs": "too near zero to tell"}, "rates": {"about": "By transition-state theory, at kT/h over the highest in free energy of the top and the two sides, with no tunnelling, diffusion or count of equivalent paths. Where two fragments meet, a constant is per site, and is to be multiplied by both coverages. The adsorbate's atoms vibrate harmonically on a rigid slab, with imaginary modes and those under 50 cm⁻¹ raised to that, which understates the entropy of what is loosely bound.", "°C": [200, 300, 400], "forward": {"rev-vdW-DF2_zero_point_change_to_the_top_eV": 0.06, "rev-vdW-DF2_prefactor_over_the_top_at_300_°C_per_s": "1.0e+13", "log10_rate_constant_per_s": {"rev-vdW-DF2": [7.2, 8.2, 9.0], "r²SCAN+rVV10": [6.5, 7.6, 8.5], "optB88-vdW": [8.4, 9.2, 9.8], "RPBE": [9.7, 10.3, 10.7], "range": [3.2, 2.7, 2.2], "range_without_RPBE": [1.9, 1.6, 1.3]}}, "backward": {"rev-vdW-DF2_zero_point_change_to_the_top_eV": 0.09, "rev-vdW-DF2_prefactor_over_the_top_at_300_°C_per_s": "9.4e+12", "log10_rate_constant_per_s": {"rev-vdW-DF2": [7.0, 8.0, 8.8], "r²SCAN+rVV10": [6.1, 7.3, 8.2], "optB88-vdW": [8.9, 9.6, 10.1], "RPBE": [11.0, 11.3, 11.5], "range": [4.9, 4.0, 3.3], "range_without_RPBE": [2.8, 2.3, 1.9]}}}, "in_rev-vdW-DF2": {"apart": {"Mo(EtCp)2*": "Mo to 4 Mo; C to 1 Mo (×4); H to 1 Mo (×2); C to 2 Mo; C to 3 Mo", "Mo(EtCp)*": "Mo to 4 Mo; H to 1 Mo; C to 1 Mo (×3); C to 3 Mo; C to 2 Mo", "(EtCp)*": "C to 1 Mo; C to 2 Mo (×4)"}, "along_the_path": {"before": {"eV_against_the_top_on_the_structures_mesh": -0.34, "parting_Mo1–C26_Å": 2.48, "bonded": "Mo to 4 Mo; C to 1 Mo (×3); C to 2 Mo (×3)"}, "top": {"eV_against_the_top_on_the_structures_mesh": 0.0, "parting_Mo1–C26_Å": 3.22, "bonded": "Mo to 4 Mo; C to 1 Mo (×2); C to 2 Mo (×3)"}, "after": {"eV_against_the_top_on_the_structures_mesh": -0.2, "parting_Mo1–C26_Å": 3.77, "bonded": "Mo to 4 Mo; C to 1 Mo; C to 2 Mo (×4)"}}, "at_the_top": {"bonds_to_the_slab_Å": {"Mo1–Mo(s)": [2.5, 2.51, 2.66, 2.97], "C25–Mo(s)": [2.31], "C26–Mo(s)": [2.26], "C28–Mo(s)": [2.32, 2.54], "C30–Mo(s)": [2.3, 2.5], "C32–Mo(s)": [2.38, 2.41]}, "own_bonds_Å": {"C2–C6": 1.53, "Mo1–C9": 2.41, "C6–C9": 1.5, "Mo1–C10": 2.44, "C9–C10": 1.43, "Mo1–C12": 2.42, "C10–C12": 1.42, "Mo1–C14": 2.37, "C12–C14": 1.42, "Mo1–C16": 2.33, "C9–C16": 1.44, "C14–C16": 1.44, "C18–C22": 1.52, "C22–C25": 1.52, "C25–C26": 1.48, "C26–C28": 1.46, "C28–C30": 1.51, "C25–C32": 1.49, "C30–C32": 1.49}, "bader_charge_e": -1.12, "bader_charges_e": {"Mo1": 0.43, "C2": 0.03, "C6": 0.07, "C9": -0.1, "C10": -0.14, "C12": -0.13, "C14": -0.13, "C16": -0.19, "C18": -0.01, "C22": 0.07, "C25": -0.18, "C26": -0.2, "C28": -0.26, "C30": -0.28, "C32": -0.29}, "work_function_eV": {"clean": 4.84, "with_it": 3.99}, "d_band_centre_of_the_bonded_atoms_when_clean_eV": -0.2, "largest_move_of_a_slab_atom_Å": 0.27, "wavenumbers_cm-1": "15i 32 45 66 72 76 98 112 122 135 140 159 180 203 213 217 258 270 297 310 341 351 378 408 418 516 539 568 590 627 639 697 723 731 760 764 766 772 775 816 820 851 854 881 887 897 936 954 960 998 1002 1007 1012 1031 1033 1038 1047 1100 1156 1189 1190 1207 1208 1225 1233 1254 1278 1300 1308 1324 1329 1351 1361 1371 1387 1400 1414 1439 1439 1453 1457 2654 2699 2862 2934 2936 2961 2965 3006 3007 3011 3015 3017 3018 3027 3037 3117 3132 3146", "structure_Å": "Mo1 0.00 0.00 1.91; C2 -4.08 -0.77 4.39; H3 -4.41 0.27 4.24; H4 -4.95 -1.43 4.24; H5 -3.74 -0.88 5.42; C6 -2.97 -1.13 3.39; H7 -2.69 -2.19 3.49; H8 -3.40 -1.01 2.37; C9 -1.77 -0.26 3.53; C10 -0.56 -0.58 4.21; H11 -0.32 -1.56 4.64; C12 0.28 0.57 4.25; H13 1.27 0.63 4.69; C14 -0.40 1.63 3.58; H15 -0.04 2.64 3.44; C16 -1.66 1.11 3.12; H17 -2.46 1.71 2.67; C18 0.37 -4.20 3.05; H19 0.01 -4.74 2.13; H20 0.03 -3.16 3.01; H21 -0.17 -4.72 3.87; C22 1.88 -4.32 3.19; H23 2.16 -4.06 4.23; H24 2.18 -5.37 3.03; C25 2.67 -3.42 2.26; C26 2.51 -1.96 2.40; H27 1.91 -1.56 3.23; C28 3.81 -1.34 2.10; H29 4.06 -0.39 2.57; C30 4.86 -2.42 2.02; H31 5.76 -2.29 2.63; C32 4.12 -3.71 2.07; H33 4.53 -4.57 2.62; Mo(s) -0.77 -1.44 0.01; Mo(s) -1.63 1.16 0.15; Mo(s) 2.06 -1.38 0.26; Mo(s) 1.13 1.20 0.03; Mo(s) 2.90 -4.00 0.04; Mo(s) 4.73 -1.39 -0.03; Mo(s) 5.57 -3.92 0.15"}}, "notes": ["Whatever has over nine atoms other than H is in a wider cell than the rest. Each energy is taken against its own cell's clean slab."], "doubts": ["Some of these results are doubtful; see the notes after them."], "notes_on_the_results": {"doubts": ["Mo(EtCp)2* has a ring that lies on the slab, and holds its Mo by only one carbon, so it's well on the way to splitting.", "Mo(EtCp)* has a ring that lies on the slab, and holds its Mo by only one carbon, so it's well on the way to splitting."]}, "run_times": ["a search for a fragment's poses with the learned potential PET-MAD (133 atoms): 3,957 s on 16 vCPUs (Intel Xeon).", "a search for a step's saddles with the learned potential PET-MAD (133 atoms): 1,153 s on 16 vCPUs (Intel Xeon).", "rev-vdW-DF2 search for a saddle and its ends in our DFT code, with the learned potential PET-MAD choosing the steps, 2 runs (133 atoms): 2,333 to 3,542 s each on 16 vCPUs (Intel Xeon).", "rev-vdW-DF2 relaxation of a slab in our DFT code (100 atoms): 112 s on 16 vCPUs (AMD EPYC).", "rev-vdW-DF2 single point on a slab in our DFT code, with a search for lower electronic states, 2 runs (100 atoms): 64 to 610 s each on 16 vCPUs (AMD EPYC).", "r²SCAN+rVV10 single point on a slab in our DFT code, with a search for lower electronic states, 2 runs (100 to 133 atoms): 253 to 613 s each on 16 vCPUs (AMD EPYC, Intel Xeon).", "optB88-vdW single point on a slab in our DFT code, with a search for lower electronic states, 2 runs (100 to 133 atoms): 78 to 132 s each on 16 vCPUs (AMD EPYC).", "RPBE single point on a slab in our DFT code, with a search for lower electronic states, 2 runs (100 to 133 atoms): 63 to 98 s each on 16 vCPUs (AMD EPYC).", "searches for saddles and their ends with a learned potential, and not DFT (133 atoms): 21 s on one shared H100.", "a run of our DFT code that needed more memory (133 atoms): 1,211 s on 16 vCPUs (Intel Xeon).", "rev-vdW-DF2 single point on a slab in our DFT code, with a search for lower electronic states (133 atoms): 971 s on 32 vCPUs (Intel Xeon).", "rev-vdW-DF2 force constants of an adsorbate by finite differences in our DFT code, 6 runs (133 atoms): 1,413 to 2,796 s each on 16 vCPUs (AMD EPYC, Intel Xeon)."]}